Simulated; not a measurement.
{"formula": "PdSn", "space_group": "Pnma", "property": "surface energy and work function", "of": {"face": "(0 0 1)", "termination": "Sn, with Pd at 0.65 Å beneath it as cut"}, "method": {"name": "r²SCAN on a slab", "program": "dft", "known_error": "In our r²SCAN tests, work functions were 0.2 eV too low on average and up to 0.7 (37 faces of 16 crystals), and five elements' mean surface energies within 21% of measurement; compounds' are untested."}, "notes": ["The surface stress is rough: in our test on one face of a metal, it went from 0.8 to 1.9 N/m with the mesh and the thickness.", "The cut breaks 16.6 Pd–Sn (2.66 to 2.82 Å), 8.3 Pd–Pd (3.18 Å) and 8.3 Sn–Sn (3.29 Å) bonds per nm², for the two new faces together.", "The slab is bare and stoichiometric. A learned potential (PET-OMat) chose its cut and starting positions, from which r²SCAN relaxed it. A reconstruction may have been missed, and no other thickness was tried.", "The values leave out spin–orbit coupling."], "caution": "The crystal's structure or ground state is in some doubt; see the notes after the results.", "values": {"surface_energy_J_per_m2": 1.04, "work_function_eV": 4.27, "tensile_surface_stress_averaged_over_directions_N_per_m": -0.3, "outer_atoms_move_out_from_slab_middle_A": {"Sn": -0.11}}, "structure": {"cell": {"a": 6.096, "b": 3.945, "c": 6.475}, "sites": [["Pd", "4c", 0.009, 0.25, 0.1923], ["Sn", "4c", 0.1927, 0.25, 0.5918]], "relaxed_in": "r²SCAN", "starting_structure": "a measured one from the Crystallography Open Database", "slab": {"atoms": 24, "thickness_A": 19.4, "surface_cell": {"a": 3.95, "b": 6.1, "gamma": 90.0}}}, "ground_state": {"method": "r²SCAN", "program": "dft", "energy_above_hull_meV_per_atom": 0, "magnetic_order": "none"}, "notes_on_the_results": {"notes": ["The remaining notes are on the crystal's structure and ground state.", "Learned potentials relaxed some other structures of this formula and put them higher, and DFT didn't calculate them, so one may still be lower."]}, "run_times": {"this_property": ["The learned potential PET-OMat, screening and relaxations of candidate slabs, 3 runs (at most 112 atoms): from 27 s (1 face) to 2.0 min (13 faces) on 16 vCPUs, summing to 2.9 min.", "r²SCAN relaxation in a fixed cell, 4 runs (24 atoms, cell with vacuum, 4 steps): from 69 s (50 k-points) to 2.3 min (60 k-points) on 16 vCPUs (AMD EPYC), summing to 5.8 min.", "r²SCAN single point, 7 runs: from 17 s (8 atoms, 1,386 k-points) to 47 s (24 atoms, 126 k-points, cell with vacuum) on 16 vCPUs (AMD EPYC), summing to 3.4 min.", "Together these used 3.3 vCPU-hours.", "These runs were for 4 cuts of its faces together."]}}